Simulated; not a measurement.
{"formula": "NaSi3BO8", "space_group": "P-1", "property": "the elastic constants, and the bulk, shear and Young's moduli", "method": {"name": "small strains, starting from the crystal as relaxed in BLYP", "program": "our DFT code", "run_in": "BLYP", "as_run": ["Our DFT code strained the relaxed crystal, in BLYP."], "by_quantity": ["bulk modulus: BLYP, Hill's mean"], "in_general": "The cell is strained slightly along each independent direction, its atoms are relaxed, and the elastic constants are read from the stresses, in the ground state's own method and magnetic order. The moduli are Hill's means for a dense polycrystal at 0 K. They say how a perfect crystal gives at first, and nothing of when it yields or breaks. Our DFT code, VASP or ABINIT gives the forces and stresses, and our own scripts fit the constants to them. Outside our DFT code they also relax the atoms, and they correct VASP's stress for its cutoff."}, "notes": ["Our DFT code strained the relaxed crystal, in BLYP."], "values": {"bulk_modulus_in_GPa": 67, "shear_modulus_in_GPa": 46, "Young's_modulus_in_GPa": 113}, "structure": {"cell": {"a": 6.925, "b": 7.353, "c": 7.579, "alpha": 114.84, "beta": 100.96, "gamma": 106.8}, "sites": [["Na", "2i", 0.1331, 0.2619, 0.2513], ["Si", "2i", 0.2102, 0.8183, 0.1974], ["Si", "2i", 0.3226, 0.8095, 0.6013], ["Si", "2i", 0.3562, 0.559, 0.8258], ["B", "2i", 0.2231, 0.1783, 0.8496], ["O", "2i", 0.0051, 0.1446, 0.8694], ["O", "2i", 0.2124, 0.7125, 0.3502], ["O", "2i", 0.2119, 0.9511, 0.7373], ["O", "2i", 0.235, 0.6599, 0.984], ["O", "2i", 0.2748, 0.2968, 0.7391], ["O", "2i", 0.2775, 0.5842, 0.6181], ["O", "2i", 0.3821, 0.3017, 0.0679], ["O", "2i", 0.4152, 0.0608, 0.3232]], "relaxed_in": "BLYP", "starting_structure": "a measured one from the Crystallography Open Database"}, "notes_on_the_results": {"notes": ["Elastic constants in GPa (atoms relaxed under strains of about 1%, x along a and y in the plane of a and b): C₁₁ = 209, C₁₂ = 13.3, C₁₃ = 43.0, C₂₂ = 157, C₂₃ = 39.2, C₃₃ = 106, C₄₄ = 56.8, C₅₅ = 37.9, C₆₆ = 35.2, C₁₄ = −0.1, C₁₅ = 14.1, C₁₆ = 3.6, C₂₄ = −34.3, C₂₅ = 5.1, C₂₆ = −14.4, C₃₄ = −23.4, C₃₅ = 3.0, C₃₆ = 5.2, C₄₅ = 0.3, C₄₆ = 5.3, C₅₆ = −0.3.", "A polycrystal, by Hill's mean: bulk modulus 67.4 GPa, shear modulus 46.5 GPa, Young's modulus 113 GPa, Poisson's ratio 0.22."]}, "run_times": {"this_calculation": ["Our DFT code, BLYP relaxation in a fixed cell for the elastic constants, 13 runs (26 atoms, 64 k-points): from 11 s (5 steps) to 45 s (6 steps) on 16 vCPUs, summing to 5.6 min."]}}